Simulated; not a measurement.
{"formula": "SrLaMnTiO6", "space_group": "Pc", "property": "refractive index and optical absorption", "method": {"name": "r²SCAN+U by independent particles, moved to HSE06's gap, without excitons, local fields, phonons or spin–orbit coupling", "program": "dft", "known_error": "We have no test on magnets, and in our tests on 54 other crystals with direct gaps over 1.2 eV, it missed the refractive index measured below the gap by 3% on average."}, "notes": ["The onsets share the error of HSE06's gap. In our tests on 44 magnetic insulators of 3d metals, HSE06 missed the measured gap, mostly an edge of absorption, by 0.7 eV on average, and was usually too wide.", "The remaining notes are on the crystal's structure and ground state.", "In our tests on oxides, the gap in r²SCAN with a U missed measured ones by 0.5 eV on average, and was about as often too wide as too narrow.", "r²SCAN+U can choose the wrong magnetic order, or give one to a crystal that really has none."], "caution": "Some of these results are doubtful; see the notes after them.", "structure": {"cell": {"a": 5.631, "b": 5.613, "c": 9.433, "beta": 126.07}, "sites": [["Sr", "2a", 0, 0.2352, 0], ["La", "2a", 0.4915, 0.273, 0.4995], ["Mn", "2a", 0.7462, 0.248, 0.2494], ["Ti", "2a", 0.2487, 0.2473, 0.7504], ["O", "2a", 0.0248, 0.4769, 0.7806], ["O", "2a", 0.0687, 0.0195, 0.2842], ["O", "2a", 0.4455, 0.5083, 0.7178], ["O", "2a", 0.4816, 0.033, 0.7139], ["O", "2a", 0.5598, 0.2599, 0.0049], ["O", "2a", 0.9247, 0.2425, 0.4939]], "relaxed_in": "r²SCAN+U (U = 1.7 eV on Mn and 1.4 eV on Ti)", "starting_structure": "a calculated one from the Materials Project"}, "values": {"refractive_index_at_long_wavelengths": 2.23, "electronic_permittivity": 4.95, "refractive_index_at_589_nm": 2.35, "refractive_index_at_589_nm_by_polarisation": {"at 51° from c": 2.29, "along b": 2.37, "at 15° from a": 2.38}, "birefringence_at_long_wavelengths": 0.049, "birefringence_at_589_nm": 0.095, "abbe_number": null, "onset_of_direct_absorption_at_1_per_μm_eV": 2.61, "onset_above_band_gap_eV": 0.59, "onset_of_direct_absorption_at_10_per_μm_eV": 2.77, "direct_absorption_at_589_nm_per_μm": 0, "efficiency_of_an_ideal_solar_cell_0.5_μm_thick_by_direct_absorption_percent": 6.8}, "ground_state": {"method": "r²SCAN+U", "program": "dft", "energy_above_hull_meV_per_atom": 29, "magnetic_order": "antiferromagnetic"}, "notes_on_the_results": {"notes": ["Every transition is moved up by 1.41 eV, which makes the least direct gap 2.61 eV, as in HSE06. The band gap in HSE06 is 2.02 eV, and without phonons nothing is absorbed between the two.", "The transition across r²SCAN+U's least direct gap is weak: its Kane energy 2|p|²/m is 0.09 eV, as a mean over polarisations. That is summed over the 2 transitions within about 0.03 eV of the lowest. No transition at that point up to 3.0 eV higher has a mean Kane energy of 1 eV.", "Some polarisation reaches 1 per μm at 2.61 eV, and at 2.91 eV all of them do, a spread of 0.31 eV. The first polarisation lies along b and the last perpendicular to the ab plane, 90° apart.", "Up to 10 eV, the mean ε₂, smoothed by 0.1 eV, has peaks of 2.1 at 2.9 eV, 1.8 at 4.6 eV and 6.8 at 7.0 eV.", "The mean index rises by 0.2137 from 656 to 486 nm, for an Abbe number of 6.3, which doesn't count, since the crystal absorbs at or near those wavelengths.", "Sunlight (AM1.5G) offers 14.1 mA/cm² above the band gap of 2.02 eV, of which a film 500 nm thick on a mirror, with no reflection at its front, absorbs 4.3 by direct transitions. With only the radiative loss of a perfect absorber with that gap, a film's efficiency would be 6.8%. With so indirect a gap a real film also absorbs with a phonon's help, as silicon does, and could be far more efficient. That is as uncertain as the absorption near the edge.", "The shift exceeds the gap that it corrects, so the strength of the absorption near the edge is uncertain. Where that absorption is strong, the index is uncertain too, even at long wavelengths. In a magnet one shift for all transitions is crude, and those within an ion's own shell, which colour many such crystals, are missing. r²SCAN+U misplaces the f levels of La, so the transitions from or to them are unreliable.", "The remaining notes are on the crystal's structure and ground state.", "Another structure of this formula, one from the Materials Project in space group P2/c, lies 19 meV per atom below the crystal."]}, "run_times": {"this_property": ["HSE06 single point with band energies (40 atoms, 16 k-points, bands at 4 k-points, spin-polarised): 1.8 min on 32 vCPUs (Intel Xeon).", "r²SCAN+U single point with independent-particle optics (40 atoms, 75 k-points, 385 bands, k·p interpolation between the k-points, spin-polarised): 9.8 min on 16 vCPUs (Intel Xeon).", "r²SCAN+U single point with independent-particle optics (40 atoms, 75 k-points, 1 k-point for the optics, 158 empty bands, spin-polarised): 4.1 min on 16 vCPUs (Intel Xeon).", "Together these used 4.7 vCPU-hours."]}}